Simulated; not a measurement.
{"formula": "CaLa3", "space_group": "R-3m", "property": "Bader charges", "method": {"name": "r²SCAN, with Bader's analysis of the density", "program": "our DFT code", "known_error": "In our tests on over 100 crystals, our DFT code's and VASP's mean charges of an element differed by 0.01 e in the median, and by about 0.3 e at most, in perchlorates, where our DFT code's match a calculation with all the electrons."}, "notes": ["Sites are numbered by element in the order of the structure's list, and are given only where an element's atoms differ by 0.05 e or more.", "A Bader charge is not an oxidation state: in a salt it's usually smaller, and in an alloy it also counts how the atoms share the space.", "Our own script averages the atoms' charges, and gives any maximum of the density on a bond between two like atoms of a non-metal or metalloid to those atoms."], "caution": "Some of these results are doubtful; see the notes after them.", "values": {"mean_charges_e": null}, "structure": {"cell": {"a": 3.797, "c": 37.762}, "sites": [["Ca", "3a", 0, 0, 0], ["La", "3b", 0, 0, 0.5], ["La", "6c", 0, 0, 0.2467]], "relaxed_in": "r²SCAN", "starting_structure": "a calculated one from the Alexandria database"}, "ground_state": {"method": "r²SCAN", "program": "our DFT code", "energy_above_hull_meV_per_atom": 26, "magnetic_order": "antiferromagnetic"}, "notes_on_the_results": {"notes": ["A run for this analysis departs from the ground state's: a moment differs by 0.16 μB. So one of the two isn't converged, or they are in different states. For that reason its figures, which follow, don't count as the crystal's values.", "Bader charges, in e, as each element's mean: Ca +0.92 and La −0.31.", "Where an element's atoms differ, their charges by site are: La1 +0.06 and La2 −0.49.", "The atoms' regions have mean volumes, in Å³, of: Ca 23.4 and La 44.6.", "The remaining notes are on the crystal's structure and ground state.", "Only some starts reach its moments, and DFT often gives such a metal moments that the real one lacks, so this one's may not be real."]}, "run_times": {"this_property": ["Our DFT code, r²SCAN single point with Bader charges, 2 runs (8 atoms, 784 k-points, spin-polarised): 58 to 82 s each on 16 vCPUs (AMD EPYC)."]}}